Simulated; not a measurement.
{"formula": "Sr4Mg3", "space_group": "I4/mmm", "property": "optical response and colour of a metal", "method": {"name": "r²SCAN", "program": "dft", "known_error": "In our tests on 21 metals, its reflectance near 633 nm missed the measured one by 4 percentage points in the median, but by 19 to 28 in copper, TiN and AuAl₂, and in an earlier test by 38 in VN."}, "notes": ["The spectrum is that of independent particles, without local fields or spin–orbit coupling. The free electrons' damping isn't calculated, but taken as 0.1 eV. The transitions between bands are smeared by 0.1 eV, and their lifetimes, which would smooth peaks and dips, are left out.", "A reflectance is a flat surface's at normal incidence, and the colour is that of its mirror reflection in daylight. They and ε are means over polarisations. The film is free-standing and has that mean ε, and the sunlight is AM1.5G. The sphere is far smaller than the wavelength, and a value for a range is a mean over photon energy. The dip is the lowest clear local minimum from 390 to 750 nm, and its place is only rough.", "The lowest plasmon is taken as the first energy at which ε₁ rises through zero with an ε₂ under 2, or under 5 if that zero is sharp. The strongest peak of energy loss can lie far higher. Over 8 eV ε₁ often grazes zero, so the plasmon can be many eV wide, and another zero could have counted. Its energy hasn't been tested against measurement."], "structure": {"cell": {"a": 4.101, "c": 33.468}, "sites": [["Sr", "4e", 0, 0, 0.1617], ["Sr", "4e", 0, 0, 0.4361], ["Mg", "2a", 0, 0, 0], ["Mg", "4e", 0, 0, 0.2713]], "relaxed_in": "r²SCAN", "starting_structure": "a calculated one from the Alexandria database"}, "values": {"unscreened_plasma_energy_of_free_electrons_eV": 3.45, "polarisation_of_plasmon_and_onset": "none, as they are those of the mean ε", "lowest_plasmon_eV": 8.47, "interband_onset_eV": null, "reflectance_percent": {"450 nm": 62, "550 nm": 69, "633 nm": 68, "650 nm": 68}, "permittivity_at_633_nm": {"ε1": -9.4, "ε2": 8.1}, "dip_in_reflectance": {"wavelength_nm": 400, "reflectance_percent": 54}, "interband_ε2": {"0.5 eV": 73, "0.75 eV": 38, "1 eV": 22, "1.25 eV": 21, "1.5 eV": 12, "2 eV": 7.7, "3 eV": 4.0, "5 eV": 1.4}, "plasmonic_quality_−ε1/ε2_at_633_nm": 1.2, "colour_CIELAB": {"L*": 86, "a*": -1, "b*": 6, "C*": 6}, "sunlight_absorbed_by_an_opaque_piece_percent": 29, "daylight_through_a_10_nm_film_percent": 49, "width_of_hyperbolic_range_eV": 0.0, "absorption_of_a_small_sphere_in_water_um2_per_um3": {"400 to 700 nm": 45, "700 to 1350 nm": 5.8}, "mean_interband_ε2_from_800_to_2500_nm": 30}, "ground_state": {"method": "r²SCAN", "program": "dft", "energy_above_hull_meV_per_atom": 61, "magnetic_order": "none"}, "notes_on_the_results": {"notes": ["The free electrons' plasma energy is 3.45 eV (3.5 across c and 3.4 along c). With the transitions between bands, the lowest plasmon lies at 8.47 eV, where the mean ε₁ rises through zero and ε₂, with the free electrons' part, is 0.35.", "The mean ε₂ of the transitions between bands is already over 1 at 0.3 eV, the lowest energy that is looked at, so no onset is given. A clear window, in which it stays under 1 just above the plasmon, is looked for only where the plasmon lies under 5 eV.", "At 633 nm, by axis, ε is −11 + 8.4i across c and −6.5 + 7.7i along c. Depending on the polarisation, it reflects 72% across c and 61% along c, a contrast of 11 points.", "Between 0.5 and 5 eV, a small sphere of it in water absorbs with its most prominent peak at 3.79 eV, where its cross-section for each volume is 225 μm² per μm³ and ε is −3.4 + 1.3i for the polarisation that absorbs most. The sphere's plasmon needs ε₁ near −3.5 and a small ε₂."]}, "run_times": {"this_property": ["r²SCAN single point with independent-particle optics (7 atoms, 256 k-points, 128-point k-mesh for the optics, 131 bands, k·p interpolation between the k-points): 74 s on 4 vCPUs (AMD EPYC)."]}}